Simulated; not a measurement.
{"formula": "ZnMoO4", "space_group": "P2_1/c", "property": "Bader charges", "method": {"name": "r²SCAN, with Bader's analysis of the density", "program": "our DFT code", "known_error": "In our tests on over 100 crystals, our DFT code's and VASP's mean charges of an element differed by 0.01 e in the median, and by about 0.3 e at most, in perchlorates, where our DFT code's match a calculation with all the electrons."}, "notes": ["Sites are numbered by element in the order of the structure's list, and are given only where an element's atoms differ by 0.05 e or more.", "A Bader charge is not an oxidation state: in a salt it's usually smaller, and in an alloy it also counts how the atoms share the space.", "Our own script averages the atoms' charges, and gives any maximum of the density on a bond between two like atoms of a non-metal or metalloid to those atoms.", "The remaining notes are on the crystal's structure and ground state.", "In a wide-gap oxide of Ti, V, Nb, Ta, Mo or W, the gap in r²SCAN is typically 0 to 15% below the measured edge of absorption, by our tests."], "caution": "The crystal's structure or ground state is in some doubt; see the notes after the results.", "structure": {"cell": {"a": 5.243, "b": 8.404, "c": 8.27, "beta": 113.31}, "sites": [["Zn", "4e", 0.0808, 0.0358, 0.3351], ["Mo", "4e", 0.3553, 0.6967, 0.5675], ["O", "4e", 0.124, 0.6359, 0.0135], ["O", "4e", 0.251, 0.5705, 0.3807], ["O", "4e", 0.3197, 0.5979, 0.7446], ["O", "4e", 0.305, 0.23, 0.3696]], "relaxed_in": "r²SCAN", "starting_structure": "a calculated one from the Alexandria database"}, "values": {"mean_charges_e": {"Zn": 1.46, "Mo": 2.77, "O": -1.06}, "charges_of_unlike_sites_e": {"O1": -1.09, "O2": -1.07, "O3": -1.04, "O4": -1.03}, "mean_basin_volumes_Å3": {"Zn": 9.8, "Mo": 10.6, "O": 15.8}}, "ground_state": {"method": "r²SCAN", "program": "our DFT code", "energy_above_hull_meV_per_atom": 0, "magnetic_order": "none"}, "notes_on_the_results": {"notes": ["The remaining notes are on the crystal's structure and ground state.", "The crystal's relaxation moved far from the starting structure."]}, "run_times": {"this_property": ["Our DFT code, r²SCAN single point with Bader charges (24 atoms, 126 k-points): 14 s on 16 vCPUs (AMD EPYC)."]}}